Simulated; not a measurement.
{"formula": "GaSe", "space_group": "C2/m", "property": "electronic permittivity and Born charges", "method": {"name": "HSE06 perturbation theory, with the ions held, on the structure from r²SCAN+rVV10", "program": "dft", "known_error": "In our tests of HSE06 on 19 crystals without moments, the electronic permittivity was typically 2% from the measured one, and at worst 35% too low."}, "notes": ["The indices and the reflectance, at normal incidence, hold well below the gap and above the vibrations, and the polarisability is by Clausius and Mossotti's relation. A single permittivity is a mean over directions, and the single index and the reflectance follow from the mean electronic permittivity. The principal indices are listed lowest first, and the birefringence is their spread.", "Tensors have x along a and y in the plane of a and b, and a Born tensor is that of the atom at its site's listed position, with a row for each direction of the field. An element's sites are numbered in the structure's order.", "The structure's stability wasn't tested in HSE06.", "The remaining notes are on the crystal's structure and ground state.", "The gap in r²SCAN+rVV10 is typically 20 to 30% too narrow, by our tests."], "caution": "Some of these results are doubtful; see the notes after them.", "values": {"electronic_permittivity": 6.72, "refractive_index": 2.59, "principal_refractive_indices": [2.367, 2.693, 2.705], "birefringence": 0.338, "reflectance_below_the_gap": 0.197, "electronic_polarisability_Å3_per_formula_unit": 7.73, "electronic_permittivity_tensor": [[6.09, 0, 0.77], [0, 7.25, 0], [0.77, 0, 6.84]], "born_charges_e": [{"site": "Ga1", "mean": 1.86, "tensor": [[1.35, 0, 0.43], [0, 2.28, 0], [0.45, 0, 1.97]]}, {"site": "Ga2", "mean": 1.83, "tensor": [[1.3, 0, 0.64], [0, 2.41, 0], [0.7, 0, 1.76]]}, {"site": "Ga3", "mean": 1.81, "tensor": [[1.06, 0, 0.58], [0, 2.31, 0], [0.43, 0, 2.05]]}, {"site": "Se1", "mean": -1.84, "tensor": [[-1.08, 0, -0.66], [0, -2.36, 0], [-0.22, 0, -2.08]]}, {"site": "Se2", "mean": -1.75, "tensor": [[-1.14, 0, -0.36], [0, -2.37, 0], [-0.32, 0, -1.74]]}, {"site": "Se3", "mean": -1.91, "tensor": [[-1.5, 0, -0.63], [0, -2.27, 0], [-1.04, 0, -1.96]]}]}, "measured": ["Measured on GaSe (phase not stated): electronic permittivity 7 (single crystal, optical dielectric constant).", "Measured on GaSe (phase not stated): electronic permittivity 6.55.", "Measured on GaSe (phase not stated): electronic permittivity 7.443 (high frequency).", "Measured on GaSe (phase not stated): refractive index 3 (at 514 nm).", "Measured on GaSe (phase not stated): refractive index 2.94 (at 589 nm).", "Measured on GaSe (phase not stated): refractive index 2.75 (single crystal, at 1547 nm).", "Measured on GaSe (P-6m2): size of the birefringence 0.34.", "Measured on GaSe (phase not stated): size of the birefringence 0.373 (single crystal, negative uniaxial).", "Measured on GaSe (phase not stated): size of the birefringence 0.35 (single crystal, approximate)."], "structure": {"cell": {"a": 16.601, "b": 3.757, "c": 9.818, "beta": 104.74}, "sites": [["Ga", "4i", 0.0665, 0, 0.0876], ["Ga", "4i", 0.2539, 0, 0.699], ["Ga", "4i", 0.3623, 0, 0.5754], ["Se", "4i", 0.0441, 0, 0.3296], ["Se", "4i", 0.3438, 0, 0.3202], ["Se", "4i", 0.3423, 0, 0.9418]], "relaxed_in": "r²SCAN+rVV10", "starting_structure": "a calculated one from the Alexandria database"}, "ground_state": {"method": "r²SCAN+rVV10", "program": "dft", "energy_above_hull_meV_per_atom": 17, "magnetic_order": "none"}, "notes_on_the_results": {"notes": ["Those differ slightly, which adds to the error of any difference between the runs, and can by itself fail a check.", "The field's first k-mesh was too coarse, so HSE06's response is from a finer one.", "Light that passes straight through the layers has indices of 2.693 and 2.705, which differ by 0.013.", "The remaining notes are on the crystal's structure and ground state.", "The crystal lies 17 meV per atom above another structure of this formula, a measured one (COD 2105478) in space group P-6m2."]}, "run_times": {"this_property": ["HSE06 single point (12 atoms, 15 k-points): 18 s on 16 vCPUs (Intel Xeon).", "HSE06 DFPT permittivity and Born charges with their ground state (12 atoms, 15 k-points): 13 min on 16 vCPUs (Intel Xeon).", "r²SCAN DFPT permittivity and Born charges with their ground state (12 atoms, 15 k-points): 75 s on 16 vCPUs (Intel Xeon).", "r²SCAN DFPT permittivity and Born charges with their ground state (12 atoms, 60 k-points, further k-points of its own for the field's response): 51 s on 16 vCPUs (AMD EPYC).", "HSE06 DFPT permittivity and Born charges with their ground state (12 atoms, 60 k-points, further k-points of its own for the field's response): 5.7 min on 32 vCPUs (Intel Xeon).", "Together these used 7.2 vCPU-hours."]}}